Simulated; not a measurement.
{"formula": "Tm5Ir3", "space_group": "P6_3/mcm", "property": "relaxed structure and formation energy", "method": {"name": "r²SCAN", "program": "our DFT code", "known_error": "On compounds of trivalent lanthanides with 4f in the core in our tests, it missed measured volumes by 1.5% and five formation enthalpies by 0.1 eV per atom on average. Its competing phases and elements may have used any of our builds. Put on one zero, their energies agreed within 0.13 meV per atom in nine of ten, but about one magnetic run in fifty ended in another state."}, "notes": ["A learned potential took the relaxation's first steps, and DFT finished it. No distortion of lower symmetry was looked for, except any that an order of spins or orbitals brings, so the crystal may be unstable against one.", "The values with spin–orbit coupling rest on a further run, with no atom moved. All the others leave it out. The coupling's change in the states at the Fermi level is from a coarse mesh of k-points, which in our tests left it up to 0.06 per eV per atom off.", "The hull is built from a list of measured and predicted phases of these elements, in the same method. Most of those were relaxed by a learned potential and then loosely by DFT, which in a few left the potential's cell as it was.", "The states at the Fermi level are averaged over about 0.1 eV.", "A label such as Tm1 counts that element's sites, in the structure's order.", "A real form can lie above another if it is made at high pressure or temperature. DFT can also misrank two forms, as r²SCAN puts rutile above anatase, and hcp Co above bcc.", "Tm is calculated as trivalent, with its 4f electrons held in the core, so their moment and levels are left out. Its PAW file is pslibrary's, regenerated with an added f projector that was set by agreement with VASP.", "Its values with spin–orbit coupling are our DFT code's without it, plus the changes that VASP finds in r²SCAN, since our DFT code can't add it with our PAW files that hold 4f electrons in the core."], "values": {"formation_energy_eV_per_atom": -0.92, "energy_above_hull_meV_per_atom": 45, "band_gap_eV": 0.0, "states_at_fermi_level_per_eV_per_atom": 0.48, "unenhanced_sommerfeld_coefficient_mJ_per_K2_per_mol_of_atoms": 1.13, "density_g_per_cm3": 13.43, "volume_Å3_per_atom": 21.96, "magnetic_order_without_4f_moments": "none", "formation_energy_with_spin_orbit_eV_per_atom": -0.928, "band_gap_with_spin_orbit_eV": 0.0, "states_at_fermi_level_with_spin_orbit_per_eV_per_atom": 0.52, "dimensions_of_bonding": 3, "is_polar": false, "nearest_neighbours_Å": {"Tm–Ir": 2.8}, "neighbours": {"Tm1": "6 Ir at 2.95 Å and 8 Tm (2 at 3.04 and 6 at 3.41 Å)", "Tm2": "5 Ir (2 at 2.80, 1 at 2.85 and 2 at 3.20 Å) and 4 Tm at 3.41 Å", "Ir": "9 Tm at 2.80 to 3.20 Å"}, "shortest_distances_of_other_pairs_Å": {"Ir–Ir": 3.55}, "lowest_mixture_of_other_formulas": [{"formula": "Tm2Ir", "space_group": "Pnma", "share_of_atoms": 0.562, "formation_energy_eV_per_atom": -0.863, "structure_is_from": "OQMD"}, {"formula": "Tm4Ir3", "space_group": "R-3m", "share_of_atoms": 0.438, "formation_energy_eV_per_atom": -1.006, "structure_is_from": "Alexandria"}], "energy_above_that_mixture_meV_per_atom": 5}, "structure": {"cell": {"a": 8.172, "c": 6.076}, "sites": [["Tm", "4d", "1/3", "2/3", 0], ["Tm", "6g", 0.2634, 0, 0.25], ["Ir", "6g", 0.6123, 0, 0.25]], "relaxed_in": "r²SCAN", "before_relaxation": {"source": "a calculated one from the Materials Project", "space_group": "P6_3/mcm", "cell": {"a": 8.183, "c": 6.088}, "sites": [["Tm", "4d", "1/3", "2/3", 0], ["Tm", "6g", 0.2633, 0, 0.25], ["Ir", "6g", 0.612, 0, 0.25]]}}, "notes_on_the_results": {"notes": ["The formation energy is relative to hcp Tm (with weak ferromagnetic 5d moments in r²SCAN; another order or stacking of that metal may lie slightly lower) and fcc Ir.", "The crystal lies 45 meV per atom above another structure of this formula, one from the Materials Project in space group P4/ncc. That structure has a formation energy of −0.966 eV per atom and 22.2 Å³ per atom, and is listed with 32 atoms in its primitive cell. On its own mesh of k-points, that structure's gap is zero in r²SCAN. The Materials Project or the COD lists a sample in that space group.", "The relaxed crystal is itself among the listed phases, one from the Materials Project, and the Materials Project or the COD lists a sample in its space group.", "Formation energies here have false steps from one lanthanide to the next. The energy above the hull mostly cancels these steps. These calculations overstate the lanthanides' contraction.", "No lower state came from starting with parallel or opposed spins.", "In r²SCAN the crystal came out without moments, but a metal with much Tm can have a lower state with weak 5d moments, as the element has. Its formation energy, and any height above the hull, would then be slightly too high."]}, "run_times": {"relaxation_and_ground_state": ["The learned potential PET-OMat, first guess at the structure, which DFT may not use (16 atoms): 11 s on 4 vCPUs (AMD EPYC).", "Our DFT code, r²SCAN single point, 8 runs (16 atoms): from 13 s (150 k-points, light settings) to 77 s (150 k-points, spin-polarised, light settings) on 4 vCPUs (AMD EPYC), summing to 5.5 min.", "Our DFT code, r²SCAN single point, 3 runs (spin-polarised, light settings): from 8 s (16 atoms, 150 k-points) to 27 s (32 atoms, 75 k-points) on 16 vCPUs (AMD EPYC), summing to 60 s.", "Our DFT code, r²SCAN relaxation (16 atoms, 150 k-points, 5 steps): 10 s on 16 vCPUs (AMD EPYC).", "Our DFT code, r²SCAN single point with band energies (16 atoms, 175 k-points, bands at 78 k-points): 18 s on 16 vCPUs (AMD EPYC)."]}}